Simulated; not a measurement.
{"material": "Be₄B on c-BN(110)", "family": "contacts to nitride semiconductors", "design": {"semiconductor": "c-BN", "face": "(110)", "contact": "Be4B"}, "name": "Be₄B on c-BN(110)", "semiconductor": "c-BN", "semiconductor_face": "(110)", "contact": "Be4B", "contact_structure": "relaxed from COD 1511458", "contact_space_group": "P4/nmm", "spin": "none, so any magnetic order is left out", "terminating_element": null, "segregated_element": null, "method": "Periodic cells of alternating semiconductor and contact, each with two interfaces and its own orientation of the contact, which takes the strain. The learned potential PET-MAD chose each cell's endings and arrangement. Our DFT code then relaxed all but the semiconductor's middle in r²SCAN (PAW, 480 eV). A barrier joins r²SCAN's Fermi level to the bulk's HSE06 band edges through the electrostatic potential in that middle, with spin–orbit coupling in the valence edge. It and the interface energy are means of the cell's two interfaces. The interface energy is against the bulk semiconductor and the strained contact, whose strain energy is the learned potential's, at the chemical potentials given, which are in the middle of any range that is left free, and against the pure element for any added atoms. That with no reservoir has each cell at the potentials that favour it least, of those that the two crystals allow. A relaxation has settled once its forces are under 0.12 eV/Å and the next step promises under 0.03 eV, or once they are under 0.35 eV/Å and two steps have gained under 0.03 eV.", "check_against_measurements": {"summary": "This method failed its comparison with measurements on such contacts. Against published electron barriers of 13 contacts on GaN and AlN, it was 1.16 eV off (root mean square), though studies of n-type and p-type layers differ by more than that among themselves. Within one study, the difference between two contacts was 1.00 eV off, which is worse than the 0.42 eV of predicting none. AlGaN₂, BN, most compounds and interface energies are unchecked. That comparison came before the search was made to favour stoichiometric faces, and a rerun of most of its cases was still worse than predicting none. The calculated gaps of GaN and AlN are 3.15 and 5.61 eV, against a measured 3.43 (Liu et al., MRS Proceedings) and 6.02 (Physical Review B 82, 075208, 2010). So these values are this method's, and aren't known to be a real contact's.", "properties": {}}, "notes": ["with one cell, the barrier is that of the arrangement found, and another search could give a different one", "every interface is clean and at 0 K; the search lets the outer 3 to 4 Å of each crystal mix, which for a reactive metal can take up most or all of the contact, as that may be only 11 Å thick", "the search is short and can miss the lowest arrangement, and the barriers have no image lowering or band bending", "the k-mesh is shifted to leave out the zone's centre, so states at a band's very edge aren't sampled; a negative barrier means that the Fermi level lies in the band, and its size is rough", "VASP supplied the band edges' small steps from the k-mesh to the true extrema, and the spin–orbit shift", "in choosing the cells, any more or less N than a stoichiometric face has was priced at whichever end of the semiconductor's range of chemical potentials favours it least"], "electron_barrier_eV": 2.39, "hole_barrier_eV": 3.39, "hse06_band_gap_eV": 5.78, "interface_energy_J_per_m2": 3.51, "interface_energy_with_no_reservoir_J_per_m2": 3.52, "values_are": "means over the cells", "cells_without_a_result": 0, "barrier_standard_error_eV": 0.63, "barrier_standard_error_is": "from the difference between a cell's two interfaces", "chemical_potentials_against_the_elements_eV": {"B": -0.04, "N": -2.6, "Be": -0.01}, "cells": [{"contact_face": "(001)", "contact_strains_percent": [2.3, -3.5], "area_angstrom2": 55.4, "formula": "B103Be86N84", "electron_barrier_eV": 2.39, "hole_barrier_eV": 3.39, "interface_energy_J_per_m2": 3.51, "rough_electron_barriers_at_the_semiconductors_upper_and_lower_faces_from_the_field_in_its_middle_eV": [1.76, 3.02], "k_mesh": [4, 4, 1], "largest_force_eV_per_angstrom": 0.27, "relaxation_settled": true, "thickest_mixed_layer_angstrom": 0.0, "contact_atoms": 106, "contact_atoms_over_3.6_angstrom_from_the_semiconductors": 77, "structure_from_the_learned_potential": {"lattice_angstrom": [[0.0, 7.227, 0.0], [-7.665, 0.0, 0.0], [-3.5, 1.825, 33.668]], "species": ["Be", "Be", "Be", "Be", "Be", "Be", "Be", "Be", "Be", "Be", "B", "B", "B", "B", "B", "Be", "Be", "Be", "Be", "Be", "Be", "Be", "Be", "Be", "N", "B", "N", "N", "B", "N", "B", "B", "N", "N", "B", "B", "B", "N", "N", "B", "N", "N", "B", "B", "N", "B", "N", "B", "B", "B", "N", "B", "N", "B", "N", "N", "N", "N", "B", "B", "B", "N", "N", "B", "B", "N", "B", "N", "B", "B", "N", "N", "N", "N", "N", "N", "N", "N", "B", "B", "B", "B", "B", "B", "N", "N", "N", "N", "N", "N", "B", "B", "B", "B", "B", "B", "N", "N", "N", "N", "N", "N", "B", "B", "B", "B", "B", "B", "N", "N", "N", "N", "N", "N", "B", "B", "B", "B", "B", "B", "N", "N", "N", "N", "N", "N", "B", "B", "B", "B", "B", "B", "N", "N", "N", "N", "N", "N", "B", "B", "B", "B", "B", "B", "B", "B", "B", "B", "N", "N", "N", "B", "N", "N", "B", "N", "B", "B", "N", "B", "B", "N", "B", "N", "N", "N", "N", "B", "B", "B", "B", "N", "N", "N", "B", "N", "N", "B", "B", "N", "B", "B", "B", "B", "B", "N", "N", "Be", "N", "N", "N", "N", "Be", "Be", "Be", "Be", "Be", "Be", "B", "B", "B", "B", "B", "Be", "Be", "Be", "Be", "Be", "Be", "Be", "Be", "Be", "Be", "Be", "Be", "Be", "Be", "Be", "Be", "Be", "Be", "Be", "Be", "Be", "Be", "Be", "Be", "Be", "Be", "Be", "Be", "Be", "Be", "B", "B", "B", "B", "B", "Be", "Be", "Be", "Be", "Be", "Be", "Be", "Be", "Be", "Be", "B", "B", "B", "B", "B", "Be", "Be", "Be", "Be", "Be", "Be", "Be", "Be", "Be", "Be", "Be", "Be", "Be", "Be", "Be", "Be", "Be", "Be", "Be", "Be"], "cartesian_positions_angstrom": [[-0.7, 5.828, -12.107], [-2.929, 6.571, -12.132], [-6.735, 2.992, -12.059], [-1.362, 3.668, -11.948], [-5.87, 5.059, -11.905], [-2.17, 1.573, -11.914], [-3.474, 4.358, -11.9], [-4.268, 2.274, -11.848], [-7.497, 0.823, -11.82], [-5.129, 0.084, -11.705], [-1.442, 0.036, -11.269], [-5.907, 1.638, -11.144], [-7.462, 4.499, -11.128], [-4.365, 5.781, -11.014], [-2.731, 2.915, -10.62], [-0.409, 6.232, -10.129], [-2.82, 6.545, -10.126], [-6.591, 3.019, -9.934], [-1.6, 1.383, -9.848], [-3.974, 4.237, -9.848], [-1.075, 3.783, -9.841], [-6.499, 0.499, -9.795], [-6.202, 5.383, -9.791], [-4.418, 2.052, -9.67], [-3.91, 0.912, -8.338], [-2.578, 0.033, -8.307], [-1.275, 4.451, -8.301], [-1.286, 0.896, -8.277], [-5.1, 3.617, -8.282], [-6.35, 4.522, -8.296], [-0.005, 0.011, -8.253], [-7.627, 3.625, -8.248], [-3.802, 4.462, -8.226], [-6.386, 0.842, -8.21], [-2.545, 3.707, -8.136], [-5.113, 0.15, -8.032], [-1.281, 5.416, -7.054], [-2.55, 2.669, -7.051], [-2.558, 6.321, -7.049], [-1.264, 1.792, -7.027], [-0.01, 6.285, -7.042], [-5.091, 6.296, -7.034], [-6.385, 5.406, -7.033], [-3.811, 5.416, -7.021], [-7.654, 2.689, -7.02], [-3.84, 1.812, -7.014], [-5.113, 2.685, -7.017], [-6.393, 1.819, -6.995], [-2.549, -0.005, -5.746], [-0.001, -0.02, -5.741], [-1.284, 4.514, -5.756], [-7.668, 3.611, -5.74], [-1.272, 0.888, -5.745], [-5.109, 3.602, -5.736], [-6.382, 4.509, -5.751], [-3.834, 4.503, -5.737], [-3.835, 0.893, -5.75], [-6.387, 0.891, -5.726], [-2.552, 3.612, -5.734], [-5.108, -0.004, -5.71], [-1.279, 5.417, -4.47], [0.001, 6.31, -4.47], [-2.554, 6.319, -4.475], [-6.386, 5.409, -4.471], [-3.826, 5.415, -4.469], [-2.552, 2.699, -4.479], [-1.271, 1.798, -4.469], [-7.666, 2.704, -4.471], [-3.831, 1.803, -4.468], [-6.389, 1.807, -4.456], [-5.11, 2.7, -4.466], [-5.108, 6.314, -4.468], [-1.278, 4.517, -3.194], [-1.278, 0.903, -3.194], [-6.387, 4.517, -3.194], [-6.387, 0.903, -3.194], [-3.832, 4.517, -3.194], [-3.832, 0.903, -3.194], [0.0, 0.0, -3.194], [0.0, 3.613, -3.194], [-5.11, 0.0, -3.194], [-5.11, 3.613, -3.194], [-2.555, 0.0, -3.194], [-2.555, 3.613, -3.194], [0.0, 6.323, -1.916], [0.0, 2.71, -1.916], [-5.11, 6.323, -1.916], [-5.11, 2.71, -1.916], [-2.555, 6.323, -1.916], [-2.555, 2.71, -1.916], [-6.387, 1.807, -1.916], [-6.387, 5.42, -1.916], [-3.832, 1.807, -1.916], [-3.832, 5.42, -1.916], [-1.278, 1.807, -1.916], [-1.278, 5.42, -1.916], [-6.387, 0.903, -0.639], [-6.387, 4.517, -0.639], [-3.832, 0.903, -0.639], [-3.832, 4.517, -0.639], [-1.278, 0.903, -0.639], [-1.278, 4.517, -0.639], [-5.11, 3.613, -0.639], [-5.11, 7.227, -0.639], [-2.555, 3.613, -0.639], [-2.555, 7.227, -0.639], [0.0, 3.613, -0.639], [0.0, 7.227, -0.639], [-5.11, 2.71, 0.639], [-5.11, 6.323, 0.639], [-2.555, 2.71, 0.639], [-2.555, 6.323, 0.639], [-7.665, 2.71, 0.639], [-7.665, 6.323, 0.639], [-3.832, 5.42, 0.639], [-3.832, 1.807, 0.639], [-1.278, 5.42, 0.639], [-1.278, 1.807, 0.639], [-6.387, 5.42, 0.639], [-6.387, 1.807, 0.639], [-3.832, 4.517, 1.916], [-3.832, 0.903, 1.916], [-1.278, 4.517, 1.916], [-1.278, 0.903, 1.916], [-6.387, 4.517, 1.916], [-6.387, 0.903, 1.916], [-2.555, 0.0, 1.916], [-2.555, 3.613, 1.916], [0.0, 0.0, 1.916], [0.0, 3.613, 1.916], [-5.11, 0.0, 1.916], [-5.11, 3.613, 1.916], [-2.555, 6.323, 3.194], [-2.555, 2.71, 3.194], [0.0, 6.323, 3.194], [0.0, 2.71, 3.194], [-5.11, 6.323, 3.194], [-5.11, 2.71, 3.194], [-1.278, 1.807, 3.194], [-1.278, 5.42, 3.194], [-6.387, 1.807, 3.194], [-6.387, 5.42, 3.194], [-3.832, 1.807, 3.194], [-3.832, 5.42, 3.194], [-5.117, 3.619, 4.45], [-7.674, 3.619, 4.447], [-2.554, 3.615, 4.452], [-5.113, -0.011, 4.468], [-3.838, 0.89, 4.48], [-6.393, 4.51, 4.477], [-1.287, 4.513, 4.472], [-7.667, -0.013, 4.47], [-6.386, 0.888, 4.476], [-3.837, 4.509, 4.479], [-2.552, -0.005, 4.468], [-1.278, 0.889, 4.477], [-3.844, 1.812, 5.705], [-6.392, 1.81, 5.703], [-7.671, 2.699, 5.728], [-1.28, 1.802, 5.708], [-3.838, 5.429, 5.721], [-5.113, 2.711, 5.739], [-6.399, 5.415, 5.742], [-2.566, 2.693, 5.742], [-7.671, 6.315, 5.76], [-5.12, 6.318, 5.764], [-2.561, 6.321, 5.771], [-1.28, 5.404, 5.754], [-0.026, 3.623, 6.966], [-2.546, 3.625, 6.994], [-5.136, 3.628, 6.989], [-1.285, 4.454, 7.014], [-6.411, 4.465, 7.02], [-6.4, 0.894, 7.044], [-7.655, -0.02, 7.06], [-3.831, 4.468, 7.058], [-3.848, 0.88, 7.047], [-5.122, -0.008, 7.056], [-2.564, -0.0, 7.057], [-1.285, 0.881, 7.072], [-6.434, 1.958, 8.058], [-3.832, 5.57, 8.068], [-1.28, 1.965, 8.072], [-3.862, 1.934, 8.056], [-6.392, 5.416, 8.25], [-5.092, 6.213, 8.272], [-7.567, 6.377, 8.308], [-1.249, 5.506, 8.297], [-0.032, 2.679, 8.327], [-2.581, 2.624, 8.339], [-5.148, 2.589, 8.355], [-2.635, 6.329, 8.356], [-7.515, 3.957, 9.764], [-5.45, 3.309, 9.884], [-5.201, 5.564, 9.872], [-7.295, 6.463, 9.915], [-2.399, 6.779, 9.921], [-2.741, 2.964, 9.992], [-0.991, 5.492, 10.882], [-4.096, 4.106, 10.916], [-2.534, 1.206, 10.961], [-6.996, 2.773, 11.086], [-5.714, 6.854, 11.092], [-4.114, 0.448, 11.572], [-0.947, 1.948, 11.571], [-6.352, 1.2, 11.618], [-2.546, 4.817, 11.663], [-1.668, 7.009, 11.779], [-3.406, 2.586, 11.827], [-0.282, 4.082, 11.879], [-4.799, 5.526, 11.928], [-7.187, 6.209, 11.959], [-5.533, 3.358, 11.99], [-5.612, 7.005, 13.094], [-4.002, 4.083, 13.128], [-2.526, 1.175, 13.071], [-1.065, 5.518, 13.117], [-7.14, 2.6, 13.086], [-0.26, 0.491, 13.379], [-6.377, 4.793, 13.426], [-4.812, 1.863, 13.394], [-3.274, 6.256, 13.375], [-1.789, 3.343, 13.367], [-6.373, 1.182, 14.639], [-4.822, 5.528, 14.613], [-3.278, 2.605, 14.638], [-1.789, 6.985, 14.647], [-0.249, 4.058, 14.622], [-7.142, 6.253, 14.616], [-5.598, 3.336, 14.608], [-4.07, 0.454, 14.654], [-2.535, 4.796, 14.661], [-0.997, 1.906, 14.645], [-0.243, 0.451, 15.588], [-6.367, 4.794, 15.559], [-4.829, 1.909, 15.583], [-3.308, 6.242, 15.595], [-1.764, 3.346, 15.59], [-7.138, 6.234, 16.742], [-5.603, 3.35, 16.742], [-4.07, 0.468, 16.784], [-2.537, 4.795, 16.786], [-1.007, 1.894, 16.765], [-6.368, 1.178, 16.799], [-4.83, 5.522, 16.758], [-3.297, 2.631, 16.789], [-1.779, 6.96, 16.793], [-0.24, 4.064, 16.762], [-5.604, 6.969, 17.976], [-4.051, 4.074, 17.954], [-2.537, 1.177, 17.973], [-1.012, 5.51, 17.952], [-7.138, 2.613, 17.951], [-7.157, 6.245, 18.85], [-5.584, 3.312, 18.861], [-4.072, 0.469, 18.953], [-2.518, 4.781, 18.968], [-1.013, 1.915, 18.897], [-6.387, 1.185, 18.961], [-4.832, 5.507, 18.842], [-3.307, 2.628, 18.922], [-1.746, 6.957, 18.93], [-0.252, 4.059, 18.848], [-5.635, 6.874, 20.129], [-4.131, 4.087, 20.161], [-2.511, 1.186, 20.172], [-0.904, 5.477, 20.195], [-7.158, 2.686, 20.161], [-0.305, 0.45, 20.452], [-6.376, 4.775, 20.293], [-4.834, 1.972, 20.41], [-3.292, 6.262, 20.426], [-1.724, 3.294, 20.488]]}, "structure_relaxed_in_r2scan": {"lattice_angstrom": [[0.0, 7.227, 0.0], [-7.665, 0.0, 0.0], [-3.499, 1.801, 33.697]], "species": ["Be", "Be", "Be", "Be", "Be", "Be", "Be", "Be", "Be", "Be", "B", "B", "B", "B", "B", "Be", "Be", "Be", "Be", "Be", "Be", "Be", "Be", "Be", "N", "B", "N", "N", "B", "N", "B", "B", "N", "N", "B", "B", "B", "N", "N", "B", "N", "N", "B", "B", "N", "B", "N", "B", "B", "B", "N", "B", "N", "B", "N", "N", "N", "N", "B", "B", "B", "N", "N", "B", "B", "N", "B", "N", "B", "B", "N", "N", "N", "N", "N", "N", "N", "N", "B", "B", "B", "B", "B", "B", "N", "N", "N", "N", "N", "N", "B", "B", "B", "B", "B", "B", "N", "N", "N", "N", "N", "N", "B", "B", "B", "B", "B", "B", "N", "N", "N", "N", "N", "N", "B", "B", "B", "B", "B", "B", "N", "N", "N", "N", "N", "N", "B", "B", "B", "B", "B", "B", "N", "N", "N", "N", "N", "N", "B", "B", "B", "B", "B", "B", "B", "B", "B", "B", "N", "N", "N", "B", "N", "N", "B", "N", "B", "B", "N", "B", "B", "N", "B", "N", "N", "N", "N", "B", "B", "B", "B", "N", "N", "N", "B", "N", "N", "B", "B", "N", "B", "B", "B", "B", "B", "N", "N", "Be", "N", "N", "N", "N", "Be", "Be", "Be", "Be", "Be", "Be", "B", "B", "B", "B", "B", "Be", "Be", "Be", "Be", "Be", "Be", "Be", "Be", "Be", "Be", "Be", "Be", "Be", "Be", "Be", "Be", "Be", "Be", "Be", "Be", "Be", "Be", "Be", "Be", "Be", "Be", "Be", "Be", "Be", "Be", "B", "B", "B", "B", "B", "Be", "Be", "Be", "Be", "Be", "Be", "Be", "Be", "Be", "Be", "B", "B", "B", "B", "B", "Be", "Be", "Be", "Be", "Be", "Be", "Be", "Be", "Be", "Be", "Be", "Be", "Be", "Be", "Be", "Be", "Be", "Be", "Be", "Be"], "cartesian_positions_angstrom": [[-0.652, 5.922, -12.113], [-2.916, 6.637, -12.13], [-6.719, 3.056, -12.105], [-1.348, 3.744, -11.956], [-5.859, 5.085, -11.934], [-2.167, 1.602, -11.898], [-3.517, 4.44, -11.937], [-4.292, 2.32, -11.861], [-7.518, 0.949, -11.915], [-5.159, 0.135, -11.675], [-1.403, 0.1, -11.238], [-5.924, 1.694, -11.147], [-7.472, 4.561, -11.112], [-4.378, 5.848, -11.004], [-2.758, 2.987, -10.671], [-0.516, 6.188, -10.047], [-2.821, 6.618, -10.128], [-6.657, 3.044, -9.984], [-1.535, 1.501, -9.828], [-3.924, 4.367, -9.858], [-1.078, 3.802, -9.844], [-6.635, 0.614, -9.83], [-6.224, 5.348, -9.794], [-4.468, 2.102, -9.673], [-3.918, 0.935, -8.342], [-2.572, 0.032, -8.349], [-1.266, 4.463, -8.29], [-1.293, 0.917, -8.284], [-5.1, 3.621, -8.298], [-6.354, 4.542, -8.281], [-0.024, 0.013, -8.265], [-7.626, 3.624, -8.273], [-3.807, 4.478, -8.233], [-6.393, 0.841, -8.229], [-2.547, 3.737, -8.111], [-5.113, 0.176, -8.034], [-1.282, 5.436, -7.057], [-2.553, 2.692, -7.034], [-2.558, 6.334, -7.042], [-1.269, 1.799, -7.048], [-0.013, 6.307, -7.029], [-5.098, 6.318, -7.025], [-6.393, 5.423, -7.037], [-3.812, 5.438, -7.042], [-7.654, 2.702, -7.024], [-3.85, 1.821, -7.03], [-5.121, 2.702, -7.011], [-6.397, 1.821, -7.017], [-2.548, 0.001, -5.761], [-0.008, 0.0, -5.747], [-1.276, 4.521, -5.749], [-7.662, 3.615, -5.751], [-1.276, 0.906, -5.743], [-5.115, 3.619, -5.749], [-6.387, 4.526, -5.741], [-3.838, 4.525, -5.737], [-3.831, 0.905, -5.744], [-6.389, 0.902, -5.726], [-2.556, 3.634, -5.736], [-5.108, 0.012, -5.713], [-1.276, 5.425, -4.474], [0.002, 6.323, -4.467], [-2.554, 6.322, -4.47], [-6.391, 5.42, -4.472], [-3.83, 5.422, -4.471], [-2.557, 2.716, -4.475], [-1.282, 1.806, -4.475], [-7.67, 2.709, -4.466], [-3.828, 1.809, -4.472], [-6.389, 1.815, -4.464], [-5.105, 2.71, -4.465], [-5.111, 6.322, -4.463], [-1.278, 4.517, -3.194], [-1.278, 0.903, -3.194], [-6.387, 4.517, -3.194], [-6.387, 0.903, -3.194], [-3.832, 4.517, -3.194], [-3.832, 0.903, -3.194], [0.0, 0.0, -3.194], [0.0, 3.613, -3.194], [-5.11, 0.0, -3.194], [-5.11, 3.613, -3.194], [-2.555, 0.0, -3.194], [-2.555, 3.613, -3.194], [0.0, 6.323, -1.916], [0.0, 2.71, -1.916], [-5.11, 6.323, -1.916], [-5.11, 2.71, -1.916], [-2.555, 6.323, -1.916], [-2.555, 2.71, -1.916], [-6.387, 1.807, -1.916], [-6.387, 5.42, -1.916], [-3.832, 1.807, -1.916], [-3.832, 5.42, -1.916], [-1.278, 1.807, -1.916], [-1.278, 5.42, -1.916], [-6.387, 0.903, -0.639], [-6.387, 4.517, -0.639], [-3.832, 0.903, -0.639], [-3.832, 4.517, -0.639], [-1.278, 0.903, -0.639], [-1.278, 4.517, -0.639], [-5.11, 3.613, -0.639], [-5.11, 7.227, -0.639], [-2.555, 3.613, -0.639], [-2.555, 7.227, -0.639], [0.0, 3.613, -0.639], [0.0, 7.227, -0.639], [-5.11, 2.71, 0.639], [-5.11, 6.323, 0.639], [-2.555, 2.71, 0.639], [-2.555, 6.323, 0.639], [-7.665, 2.71, 0.639], [-7.665, 6.323, 0.639], [-3.832, 5.42, 0.639], [-3.832, 1.807, 0.639], [-1.278, 5.42, 0.639], [-1.278, 1.807, 0.639], [-6.387, 5.42, 0.639], [-6.387, 1.807, 0.639], [-3.832, 4.517, 1.916], [-3.832, 0.903, 1.916], [-1.278, 4.517, 1.916], [-1.278, 0.903, 1.916], [-6.387, 4.517, 1.916], [-6.387, 0.903, 1.916], [-2.555, 0.0, 1.916], [-2.555, 3.613, 1.916], [0.0, 0.0, 1.916], [0.0, 3.613, 1.916], [-5.11, 0.0, 1.916], [-5.11, 3.613, 1.916], [-2.555, 6.323, 3.194], [-2.555, 2.71, 3.194], [0.0, 6.323, 3.194], [0.0, 2.71, 3.194], [-5.11, 6.323, 3.194], [-5.11, 2.71, 3.194], [-1.278, 1.807, 3.194], [-1.278, 5.42, 3.194], [-6.387, 1.807, 3.194], [-6.387, 5.42, 3.194], [-3.832, 1.807, 3.194], [-3.832, 5.42, 3.194], [-5.11, 3.624, 4.461], [-7.669, 3.618, 4.458], [-2.55, 3.615, 4.465], [-5.114, -0.005, 4.47], [-3.834, 0.894, 4.472], [-6.389, 4.519, 4.47], [-1.28, 4.517, 4.469], [-7.669, -0.01, 4.476], [-6.388, 0.898, 4.47], [-3.829, 4.52, 4.474], [-2.55, -0.005, 4.474], [-1.279, 0.896, 4.471], [-3.831, 1.805, 5.721], [-6.386, 1.809, 5.716], [-7.666, 2.696, 5.723], [-1.278, 1.801, 5.722], [-3.835, 5.434, 5.733], [-5.105, 2.71, 5.74], [-6.393, 5.418, 5.751], [-2.557, 2.697, 5.737], [-7.663, 6.32, 5.751], [-5.116, 6.322, 5.747], [-2.558, 6.323, 5.76], [-1.276, 5.41, 5.776], [-0.023, 3.628, 6.986], [-2.538, 3.64, 7.012], [-5.121, 3.632, 7.01], [-1.275, 4.471, 7.018], [-6.394, 4.478, 7.016], [-6.383, 0.911, 7.03], [-7.638, -0.011, 7.069], [-3.824, 4.488, 7.038], [-3.84, 0.893, 7.046], [-5.111, -0.012, 7.07], [-2.55, -0.014, 7.078], [-1.277, 0.89, 7.061], [-6.429, 1.954, 8.074], [-3.809, 5.557, 8.112], [-1.296, 1.962, 8.089], [-3.866, 1.944, 8.081], [-6.376, 5.42, 8.273], [-5.069, 6.227, 8.25], [-7.536, 6.394, 8.283], [-1.214, 5.495, 8.423], [-0.038, 2.686, 8.315], [-2.587, 2.667, 8.312], [-5.154, 2.619, 8.356], [-2.614, 6.344, 8.344], [-7.6, 3.918, 9.749], [-5.497, 3.402, 9.864], [-5.156, 5.616, 9.861], [-7.229, 6.414, 9.893], [-2.378, 6.845, 9.883], [-2.743, 2.996, 9.968], [-1.023, 5.482, 10.745], [-4.078, 4.163, 10.826], [-2.527, 1.246, 10.907], [-6.987, 2.806, 11.075], [-5.717, 6.871, 11.087], [-4.14, 0.518, 11.589], [-0.909, 1.943, 11.572], [-6.377, 1.213, 11.602], [-2.542, 4.843, 11.677], [-1.674, 7.012, 11.75], [-3.406, 2.641, 11.796], [-0.321, 4.119, 11.863], [-4.747, 5.557, 11.906], [-7.246, 6.277, 11.953], [-5.483, 3.349, 11.977], [-5.604, 7.032, 13.062], [-3.994, 4.12, 13.141], [-2.522, 1.21, 13.04], [-1.073, 5.54, 13.144], [-7.137, 2.642, 13.054], [-0.284, 0.527, 13.376], [-6.375, 4.829, 13.385], [-4.78, 1.894, 13.395], [-3.26, 6.302, 13.371], [-1.797, 3.364, 13.366], [-6.37, 1.219, 14.631], [-4.815, 5.537, 14.622], [-3.292, 2.683, 14.659], [-1.769, 6.978, 14.664], [-0.252, 4.12, 14.634], [-7.157, 6.277, 14.616], [-5.57, 3.386, 14.604], [-4.062, 0.492, 14.67], [-2.531, 4.833, 14.682], [-1.004, 1.936, 14.657], [-0.238, 0.49, 15.598], [-6.366, 4.83, 15.568], [-4.828, 1.94, 15.594], [-3.306, 6.278, 15.616], [-1.76, 3.384, 15.608], [-7.137, 6.269, 16.749], [-5.595, 3.381, 16.742], [-4.064, 0.496, 16.792], [-2.537, 4.834, 16.798], [-1.005, 1.938, 16.766], [-6.366, 1.212, 16.792], [-4.838, 5.557, 16.766], [-3.294, 2.661, 16.8], [-1.774, 7.006, 16.8], [-0.228, 4.099, 16.769], [-5.609, 7.004, 17.982], [-4.052, 4.114, 17.961], [-2.536, 1.216, 17.978], [-1.003, 5.55, 17.965], [-7.133, 2.651, 17.943], [-7.136, 6.249, 18.877], [-5.608, 3.401, 18.869], [-4.069, 0.519, 18.962], [-2.506, 4.805, 18.978], [-1.016, 1.954, 18.893], [-6.388, 1.224, 18.949], [-4.849, 5.541, 18.866], [-3.301, 2.663, 18.941], [-1.748, 6.996, 18.937], [-0.228, 4.099, 18.871], [-5.616, 6.94, 20.156], [-4.135, 4.137, 20.175], [-2.506, 1.214, 20.181], [-0.911, 5.517, 20.217], [-7.165, 2.704, 20.179], [-0.319, 0.529, 20.49], [-6.373, 4.807, 20.354], [-4.833, 2.022, 20.432], [-3.29, 6.314, 20.44], [-1.696, 3.295, 20.507]]}}], "run_times": ["structure search with the learned potential PET-MAD (273 atoms): 2,020 s on 16 vCPUs (AMD EPYC).", "r²SCAN relaxation in our DFT code (273 atoms): 354 s on 16 vCPUs (AMD EPYC).", "r²SCAN single point in our DFT code (273 atoms): 729 s on 16 vCPUs (AMD EPYC)."]}